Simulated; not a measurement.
{"material": "amorphous Er₀.₇Hf₀.₃O₁.₆₅ on 3C-SiC", "family": "amorphous insulators on silicon, germanium and other cubic channels", "design": {"channel": "3C-SiC", "host": "Er", "guest": "Hf", "share": 0.3, "nitrogen": 0}, "what": "one periodic stack of amorphous Er₀.₇Hf₀.₃O₁.₆₅ and 3C-SiC(001), with two interfaces", "formula": "Er20Hf9C60O68Si70", "method": "A stack is periodic, with two abrupt interfaces on 3C-SiC(001), and has no native oxide, interlayer, hydrogen or fixed charge. Both of the channel's faces end in Si. The insulator has just enough extra anions to take the electrons of the faces' cut bonds. The insulator was melted and quenched between the faces by the learned potential PET-MAD, with every mass set to 25 u, under restraints that keep the channel whole, its back bonds free of anions, the anions apart and the film unpolarised. Then r²SCAN relaxed it for up to about eight steps at one k-point, with the channel's inner planes held, and lined up the two sides by the potentials at their atoms. The insulator's edges are medians over 6 cells of the glass alone, which PET-MAD quenched and r²SCAN relaxed. They are from PBE0 with 1/ε∞ of exact exchange, in one snapshot of PET-MAD's zero-point and 300 K vibrations. The channel's edges are HSE06's at r²SCAN's lattice, with the valence edge raised as spin–orbit coupling raises r²SCAN's. The code is our DFT code, but for the channel's lattice and spin–orbit shift and the glass's ε∞, which are VASP's.", "check_against_measurements": {"summary": "This method failed its check, against internal photoemission from one group on 12 channels and photoemission from seven groups on silicon. Between channels, a change in the insulator's conduction edge over the channel's valence edge was 0.68 eV off (root mean square), where 0.5 was allowed and predicting no change gives 0.70. A change of insulator was 0.69 eV off for electrons, against 0.64, and 0.87 for holes, against 0.92. Without silica, both were about twice as far off as predicting no change. Against internal photoemission, the conduction edges of insulators other than silica lay 0.5 eV too low on silicon, on average, and 0.5 eV too high on germanium. Barriers for holes were 0.7 eV too high on average, and Al₂O₃'s and HfO₂'s on silicon 0.9 to 2.3 eV too high. Nine of the alloy channels weren't compared, SiGe among them. The channel's gap, which the barrier for electrons subtracts, is unchecked, as are the density, the permittivity and the bonds.", "properties": {}}, "known_limit": "Where our DFT code holds a lanthanide's 4f shell in the core, it uses pslibrary's PAW files with an added f projector. That projector was set by agreement with VASP, so a repeat in VASP isn't wholly independent.", "caveats": ["The potential feels no long-range field, and it sets where the ions near the interface end up, and so the interface's dipole. Melting eight pairs again in r²SCAN moved their mean barriers by up to 0.7 eV, and the standard errors leave that out.", "A stack has a gap if r²SCAN gives it over 0.3 eV at its one k-point. The others are averaged in, and the mean is unsound if they are the majority.", "The learned potential treated Er as Y. DFT has Er with its 4f shell in the core, so the edges leave out any 4f levels.", "By our own rule, a cell is partly crystallised if its cations' strongest Bragg peak is over half a perfect crystal's. Glassy ones have 0.15 to 0.4 of it, and some lie between.", "The hybrid's gaps of these glasses can miss those of real films by about 2 eV either way. Silica's is 9.9 eV against a measured 8.9 (Afanas'ev and Stesmans, 2000)."], "this_stack": {"electron_barrier_ev": 2.953, "hole_barrier_ev": 0.848, "r2scan_gap_at_one_k_point_ev": 2.393}, "mean_of_all_stacks": {"electron_barrier_ev": 2.883, "hole_barrier_ev": 0.918, "percent_with_a_gap": 100.0}, "partly_crystallised": false, "strongest_bragg_peak_of_the_cations": 0.348, "mean_atom_of_the_channel_faces": {"bonds_to_insulator_anions": 2.0, "bonds_to_insulator_cations": 0.0, "bonds_along_the_face": 0.0, "share_with_under_four_bonds": 0.0}, "largest_force_left_ev_angstrom": 0.108, "quench_ps": 13.8, "structure_from_learned_potential": {"lattice_angstrom": [[8.708, 4.354, 0.0], [-4.354, 8.708, 0.0], [0.0, 0.0, 29.151]], "sites_fractional": [["Si", 0.996, 0.9997, 0.4459], ["Si", 0.2783, 0.0939, 0.4419], ["Si", 0.2167, 0.4067, 0.4441], ["Si", 0.4996, 0.5008, 0.4456], ["Si", 0.428, 0.8187, 0.4515], ["Si", 0.7141, 0.9063, 0.4436], ["Si", 0.5681, 0.1865, 0.4521], ["Si", 0.9275, 0.3132, 0.4511], ["Si", 0.7817, 0.5948, 0.4447], ["Si", 0.0679, 0.6873, 0.4538], ["C", 0.2495, 0.2519, 0.4079], ["C", 0.3496, 0.9466, 0.4097], ["C", 0.4498, 0.6571, 0.413], ["C", 0.5474, 0.3447, 0.4128], ["C", 0.6469, 0.0554, 0.411], ["C", 0.7487, 0.7495, 0.4087], ["C", 0.8506, 0.4474, 0.4113], ["C", 0.9494, 0.1559, 0.4121], ["C", 0.0471, 0.8433, 0.4131], ["C", 0.1472, 0.5551, 0.412], ["Si", 0.0976, 0.2015, 0.3722], ["Si", 0.1985, 0.894, 0.374], ["Si", 0.2986, 0.6056, 0.3744], ["Si", 0.4007, 0.2989, 0.3722], ["Si", 0.4993, 0.0005, 0.3724], ["Si", 0.5982, 0.7013, 0.3725], ["Si", 0.7, 0.395, 0.3741], ["Si", 0.7986, 0.1052, 0.374], ["Si", 0.9002, 0.7981, 0.3727], ["Si", 0.9996, 0.5006, 0.373], ["C", 0.15, 0.05, 0.3361], ["C", 0.45, 0.15, 0.3361], ["C", 0.35, 0.45, 0.3361], ["C", 0.65, 0.55, 0.3361], ["C", 0.55, 0.85, 0.3361], ["C", 0.85, 0.95, 0.3361], ["C", 0.75, 0.25, 0.3361], ["C", 0.05, 0.35, 0.3361], ["C", 0.95, 0.65, 0.3361], ["C", 0.25, 0.75, 0.3361], ["Si", 0.0, 0.0, 0.2987], ["Si", 0.3, 0.1, 0.2987], ["Si", 0.2, 0.4, 0.2987], ["Si", 0.5, 0.5, 0.2987], ["Si", 0.4, 0.8, 0.2987], ["Si", 0.7, 0.9, 0.2987], ["Si", 0.6, 0.2, 0.2987], ["Si", 0.9, 0.3, 0.2987], ["Si", 0.8, 0.6, 0.2987], ["Si", 0.1, 0.7, 0.2987], ["C", 0.25, 0.25, 0.2614], ["C", 0.35, 0.95, 0.2614], ["C", 0.45, 0.65, 0.2614], ["C", 0.55, 0.35, 0.2614], ["C", 0.65, 0.05, 0.2614], ["C", 0.75, 0.75, 0.2614], ["C", 0.85, 0.45, 0.2614], ["C", 0.95, 0.15, 0.2614], ["C", 0.05, 0.85, 0.2614], ["C", 0.15, 0.55, 0.2614], ["Si", 0.1, 0.2, 0.224], ["Si", 0.2, 0.9, 0.224], ["Si", 0.3, 0.6, 0.224], ["Si", 0.4, 0.3, 0.224], ["Si", 0.5, 1.0, 0.224], ["Si", 0.6, 0.7, 0.224], ["Si", 0.7, 0.4, 0.224], ["Si", 0.8, 0.1, 0.224], ["Si", 0.9, 0.8, 0.224], ["Si", 1.0, 0.5, 0.224], ["C", 0.15, 0.05, 0.1867], ["C", 0.45, 0.15, 0.1867], ["C", 0.35, 0.45, 0.1867], ["C", 0.65, 0.55, 0.1867], ["C", 0.55, 0.85, 0.1867], ["C", 0.85, 0.95, 0.1867], ["C", 0.75, 0.25, 0.1867], ["C", 0.05, 0.35, 0.1867], ["C", 0.95, 0.65, 0.1867], ["C", 0.25, 0.75, 0.1867], ["Si", 0.0, 0.0, 0.1494], ["Si", 0.3, 0.1, 0.1494], ["Si", 0.2, 0.4, 0.1494], ["Si", 0.5, 0.5, 0.1494], ["Si", 0.4, 0.8, 0.1494], ["Si", 0.7, 0.9, 0.1494], ["Si", 0.6, 0.2, 0.1494], ["Si", 0.9, 0.3, 0.1494], ["Si", 0.8, 0.6, 0.1494], ["Si", 0.1, 0.7, 0.1494], ["C", 0.25, 0.25, 0.112], ["C", 0.35, 0.95, 0.112], ["C", 0.45, 0.65, 0.112], ["C", 0.55, 0.35, 0.112], ["C", 0.65, 0.05, 0.112], ["C", 0.75, 0.75, 0.112], ["C", 0.85, 0.45, 0.112], ["C", 0.95, 0.15, 0.112], ["C", 0.05, 0.85, 0.112], ["C", 0.15, 0.55, 0.112], ["Si", 0.1023, 0.2005, 0.0759], ["Si", 0.1985, 0.8961, 0.0751], ["Si", 0.2945, 0.5978, 0.0725], ["Si", 0.3977, 0.3005, 0.0753], ["Si", 0.5023, 0.9991, 0.0749], ["Si", 0.6028, 0.7016, 0.0737], ["Si", 0.6993, 0.4013, 0.0767], ["Si", 0.7976, 0.1019, 0.0762], ["Si", 0.8954, 0.8001, 0.0734], ["Si", 0.0026, 0.5017, 0.0727], ["C", 0.1519, 0.0495, 0.0397], ["C", 0.4492, 0.1506, 0.0391], ["C", 0.3455, 0.4442, 0.0344], ["C", 0.6487, 0.5456, 0.0391], ["C", 0.5549, 0.8524, 0.0339], ["C", 0.8437, 0.9566, 0.0373], ["C", 0.7489, 0.2531, 0.0398], ["C", 0.0568, 0.3458, 0.0356], ["C", 0.9436, 0.6516, 0.033], ["C", 0.2398, 0.748, 0.0338], ["Si", 0.9977, 0.0121, 0.0058], ["Si", 0.3064, 0.0809, 0.0031], ["Si", 0.2097, 0.3664, 0.9937], ["Si", 0.4982, 0.5059, 0.0019], ["Si", 0.3982, 0.7958, 0.0013], ["Si", 0.6956, 0.9354, 0.9945], ["Si", 0.5938, 0.2182, 0.0043], ["Si", 0.9016, 0.2927, 0.0039], ["Si", 0.7972, 0.5707, 0.9987], ["Si", 0.0775, 0.7267, 0.9922], ["Er", 0.0086, 0.6974, 0.7039], ["O", 0.3561, 0.4572, 0.4743], ["O", 0.1848, 0.4828, 0.5675], ["O", 0.6759, 0.3865, 0.6219], ["O", 0.051, 0.4576, 0.699], ["O", 0.1234, 0.7006, 0.6238], ["O", 0.4099, 0.1359, 0.4731], ["O", 0.5615, 0.4638, 0.7098], ["O", 0.9457, 0.1495, 0.9746], ["O", 0.7458, 0.2123, 0.8761], ["Er", 0.8923, 0.0441, 0.8967], ["Hf", 0.4131, 0.3207, 0.8012], ["Er", 0.0738, 0.2922, 0.5562], ["O", 0.6247, 0.1896, 0.5028], ["O", 0.3731, 0.3048, 0.645], ["O", 0.6022, 0.0935, 0.5947], ["O", 0.4023, 0.3296, 0.8728], ["O", 0.4425, 0.6485, 0.9762], ["O", 0.7434, 0.7149, 0.5917], ["Er", 0.6264, 0.5967, 0.6411], ["O", 0.2628, 0.212, 0.972], ["Hf", 0.315, 0.7964, 0.6553], ["O", 0.6197, 0.3859, 0.8137], ["O", 0.8531, 0.4244, 0.9739], ["O", 0.5359, 0.6225, 0.8864], ["Er", 0.2286, 0.4702, 0.6426], ["Er", 0.2521, 0.171, 0.6901], ["O", 0.9111, 0.6405, 0.4765], ["Er", 0.3017, 0.6709, 0.5532], ["O", 0.5312, 0.153, 0.7873], ["Er", 0.5707, 0.2336, 0.6646], ["Hf", 0.4258, 0.5916, 0.7359], ["O", 0.7195, 0.6368, 0.957], ["O", 0.5822, 0.8626, 0.4741], ["O", 0.7403, 0.0096, 0.7525], ["O", 0.2251, 0.2279, 0.8154], ["O", 0.0868, 0.2653, 0.638], ["O", 0.6308, 0.8585, 0.8446], ["O", 0.0864, 0.3539, 0.4741], ["Er", 0.823, 0.8334, 0.799], ["O", 0.0777, 0.153, 0.7414], ["O", 0.14, 0.0494, 0.4715], ["Er", 0.0818, 0.3724, 0.772], ["O", 0.9066, 0.1319, 0.5788], ["Er", 0.7812, 0.9364, 0.5979], ["Hf", 0.7072, 0.737, 0.8951], ["O", 0.8621, 0.3106, 0.5005], ["O", 0.0005, 0.8872, 0.7519], ["O", 0.8102, 0.571, 0.8696], ["O", 0.4023, 0.6176, 0.6187], ["O", 0.3554, 0.8286, 0.5003], ["O", 0.8523, 0.9541, 0.4725], ["O", 0.191, 0.9544, 0.6709], ["O", 0.3253, 0.876, 0.5902], ["Hf", 0.028, 0.6343, 0.8765], ["O", 0.9045, 0.8153, 0.871], ["O", 0.8969, 0.0493, 0.822], ["O", 0.1339, 0.6891, 0.5034], ["O", 0.7532, 0.8904, 0.9447], ["O", 0.177, 0.7461, 0.8523], ["O", 0.8086, 0.2088, 0.6816], ["O", 0.9141, 0.4326, 0.5891], ["Er", 0.4225, 0.0399, 0.5494], ["O", 0.451, 0.0653, 0.6943], ["O", 0.5828, 0.6946, 0.7711], ["O", 0.9636, 0.8669, 0.5622], ["O", 0.1812, 0.4231, 0.9434], ["Er", 0.6311, 0.4167, 0.888], ["O", 0.8555, 0.3147, 0.773], ["Hf", 0.1999, 0.296, 0.8851], ["Er", 0.962, 0.6508, 0.5659], ["O", 0.0873, 0.4412, 0.852], ["O", 0.3675, 0.5402, 0.7995], ["Er", 0.0984, 0.9889, 0.6015], ["Er", 0.1386, 0.0083, 0.8076], ["O", 0.6414, 0.5471, 0.4739], ["O", 0.5515, 0.361, 0.9729], ["O", 0.3337, 0.9056, 0.7907], ["Er", 0.5161, 0.9422, 0.7505], ["O", 0.0416, 0.8857, 0.9732], ["O", 0.1038, 0.1138, 0.8858], ["O", 0.2464, 0.6512, 0.7037], ["O", 0.491, 0.7649, 0.691], ["Er", 0.4027, 0.7325, 0.838], ["Hf", 0.7331, 0.1868, 0.8075], ["Er", 0.7386, 0.5109, 0.7609], ["O", 0.3527, 0.9411, 0.9739], ["Er", 0.7391, 0.2675, 0.5616], ["O", 0.6372, 0.0862, 0.9743], ["Hf", 0.9026, 0.376, 0.656], ["Hf", 0.9119, 0.0488, 0.7154], ["O", 0.9202, 0.6325, 0.773], ["O", 0.9019, 0.9239, 0.6613], ["O", 0.3077, 0.3568, 0.7398], ["O", 0.2303, 0.1306, 0.5609], ["O", 0.8191, 0.5646, 0.6831], ["O", 0.0633, 0.6511, 0.9438]]}, "structure_after_r2scan": {"lattice_angstrom": [[8.708, 4.354, 0.0], [-4.354, 8.708, 0.0], [0.0, 0.0, 29.151]], "sites_fractional": [["Si", 0.9979, 0.9995, 0.4466], ["Si", 0.2815, 0.0939, 0.4432], ["Si", 0.2152, 0.4048, 0.4453], ["Si", 0.5011, 0.5004, 0.4457], ["Si", 0.4261, 0.816, 0.4517], ["Si", 0.7134, 0.906, 0.4444], ["Si", 0.5739, 0.1843, 0.4544], ["Si", 0.9271, 0.3141, 0.4507], ["Si", 0.785, 0.5951, 0.4455], ["Si", 0.0742, 0.6825, 0.4555], ["C", 0.2503, 0.2511, 0.4088], ["C", 0.3507, 0.9469, 0.4103], ["C", 0.4509, 0.6563, 0.4127], ["C", 0.5505, 0.3431, 0.4138], ["C", 0.6483, 0.0549, 0.4114], ["C", 0.7495, 0.7496, 0.4094], ["C", 0.853, 0.4494, 0.4108], ["C", 0.951, 0.1555, 0.4123], ["C", 0.0498, 0.842, 0.4144], ["C", 0.1482, 0.5528, 0.4122], ["Si", 0.0988, 0.2016, 0.3728], ["Si", 0.1995, 0.8942, 0.3746], ["Si", 0.2992, 0.6049, 0.3747], ["Si", 0.4019, 0.2984, 0.3731], ["Si", 0.4999, 0.0008, 0.3731], ["Si", 0.5992, 0.7016, 0.373], ["Si", 0.7014, 0.3953, 0.3746], ["Si", 0.7994, 0.1051, 0.3744], ["Si", 0.9015, 0.7978, 0.3736], ["Si", 0.0006, 0.5011, 0.3731], ["C", 0.15, 0.05, 0.3361], ["C", 0.45, 0.15, 0.3361], ["C", 0.35, 0.45, 0.3361], ["C", 0.65, 0.55, 0.3361], ["C", 0.55, 0.85, 0.3361], ["C", 0.85, 0.95, 0.3361], ["C", 0.75, 0.25, 0.3361], ["C", 0.05, 0.35, 0.3361], ["C", 0.95, 0.65, 0.3361], ["C", 0.25, 0.75, 0.3361], ["Si", 0.0, 0.0, 0.2987], ["Si", 0.3, 0.1, 0.2987], ["Si", 0.2, 0.4, 0.2987], ["Si", 0.5, 0.5, 0.2987], ["Si", 0.4, 0.8, 0.2987], ["Si", 0.7, 0.9, 0.2987], ["Si", 0.6, 0.2, 0.2987], ["Si", 0.9, 0.3, 0.2987], ["Si", 0.8, 0.6, 0.2987], ["Si", 0.1, 0.7, 0.2987], ["C", 0.25, 0.25, 0.2614], ["C", 0.35, 0.95, 0.2614], ["C", 0.45, 0.65, 0.2614], ["C", 0.55, 0.35, 0.2614], ["C", 0.65, 0.05, 0.2614], ["C", 0.75, 0.75, 0.2614], ["C", 0.85, 0.45, 0.2614], ["C", 0.95, 0.15, 0.2614], ["C", 0.05, 0.85, 0.2614], ["C", 0.15, 0.55, 0.2614], ["Si", 0.1, 0.2, 0.224], ["Si", 0.2, 0.9, 0.224], ["Si", 0.3, 0.6, 0.224], ["Si", 0.4, 0.3, 0.224], ["Si", 0.5, 1.0, 0.224], ["Si", 0.6, 0.7, 0.224], ["Si", 0.7, 0.4, 0.224], ["Si", 0.8, 0.1, 0.224], ["Si", 0.9, 0.8, 0.224], ["Si", 1.0, 0.5, 0.224], ["C", 0.15, 0.05, 0.1867], ["C", 0.45, 0.15, 0.1867], ["C", 0.35, 0.45, 0.1867], ["C", 0.65, 0.55, 0.1867], ["C", 0.55, 0.85, 0.1867], ["C", 0.85, 0.95, 0.1867], ["C", 0.75, 0.25, 0.1867], ["C", 0.05, 0.35, 0.1867], ["C", 0.95, 0.65, 0.1867], ["C", 0.25, 0.75, 0.1867], ["Si", 0.0, 0.0, 0.1494], ["Si", 0.3, 0.1, 0.1494], ["Si", 0.2, 0.4, 0.1494], ["Si", 0.5, 0.5, 0.1494], ["Si", 0.4, 0.8, 0.1494], ["Si", 0.7, 0.9, 0.1494], ["Si", 0.6, 0.2, 0.1494], ["Si", 0.9, 0.3, 0.1494], ["Si", 0.8, 0.6, 0.1494], ["Si", 0.1, 0.7, 0.1494], ["C", 0.25, 0.25, 0.112], ["C", 0.35, 0.95, 0.112], ["C", 0.45, 0.65, 0.112], ["C", 0.55, 0.35, 0.112], ["C", 0.65, 0.05, 0.112], ["C", 0.75, 0.75, 0.112], ["C", 0.85, 0.45, 0.112], ["C", 0.95, 0.15, 0.112], ["C", 0.05, 0.85, 0.112], ["C", 0.15, 0.55, 0.112], ["Si", 0.1027, 0.2012, 0.0752], ["Si", 0.1992, 0.8971, 0.0751], ["Si", 0.2955, 0.5978, 0.0723], ["Si", 0.3974, 0.3005, 0.0747], ["Si", 0.5038, 0.9986, 0.0741], ["Si", 0.6033, 0.7015, 0.0732], ["Si", 0.6997, 0.4005, 0.0763], ["Si", 0.7977, 0.1008, 0.0755], ["Si", 0.8961, 0.8005, 0.0734], ["Si", 0.0037, 0.5011, 0.0727], ["C", 0.153, 0.0502, 0.0396], ["C", 0.4498, 0.1508, 0.0391], ["C", 0.3452, 0.4447, 0.0335], ["C", 0.6495, 0.5451, 0.039], ["C", 0.5579, 0.8523, 0.0333], ["C", 0.8452, 0.9556, 0.0368], ["C", 0.7497, 0.2523, 0.0394], ["C", 0.0572, 0.3466, 0.0345], ["C", 0.9476, 0.6515, 0.0349], ["C", 0.2431, 0.7493, 0.0348], ["Si", 0.999, 0.0121, 0.0054], ["Si", 0.3077, 0.0814, 0.0031], ["Si", 0.2095, 0.3674, 0.9915], ["Si", 0.4997, 0.5048, 0.0014], ["Si", 0.4009, 0.7958, 0.0014], ["Si", 0.702, 0.9338, 0.9915], ["Si", 0.5946, 0.2163, 0.0039], ["Si", 0.9011, 0.2937, 0.0029], ["Si", 0.801, 0.5755, 0.0005], ["Si", 0.0833, 0.7269, 0.995], ["Er", 0.0411, 0.6761, 0.7084], ["O", 0.3576, 0.4548, 0.4737], ["O", 0.2362, 0.4602, 0.5716], ["O", 0.7117, 0.3742, 0.6216], ["O", 0.0864, 0.4492, 0.7002], ["O", 0.1621, 0.7119, 0.6109], ["O", 0.4137, 0.1363, 0.4742], ["O", 0.5901, 0.4641, 0.7089], ["O", 0.9481, 0.1497, 0.9739], ["O", 0.7794, 0.201, 0.8751], ["Er", 0.9212, 0.0293, 0.8948], ["Hf", 0.4449, 0.3105, 0.7999], ["Er", 0.1155, 0.2808, 0.5617], ["O", 0.6291, 0.1722, 0.5062], ["O", 0.4111, 0.2889, 0.6457], ["O", 0.6353, 0.0853, 0.5959], ["O", 0.4306, 0.3219, 0.8715], ["O", 0.4457, 0.6488, 0.9759], ["O", 0.7756, 0.7066, 0.5945], ["Er", 0.6595, 0.5797, 0.6406], ["O", 0.2663, 0.2121, 0.9714], ["Hf", 0.3564, 0.7935, 0.6538], ["O", 0.6532, 0.377, 0.8122], ["O", 0.8507, 0.4287, 0.9743], ["O", 0.5695, 0.6098, 0.8863], ["Er", 0.2747, 0.456, 0.6448], ["Er", 0.2872, 0.1581, 0.6895], ["O", 0.9144, 0.6421, 0.4774], ["Er", 0.3179, 0.6624, 0.5556], ["O", 0.5646, 0.1403, 0.79], ["Er", 0.6066, 0.211, 0.6612], ["Hf", 0.4654, 0.5995, 0.7354], ["O", 0.7351, 0.6668, 0.9624], ["O", 0.5799, 0.8644, 0.4749], ["O", 0.7731, 0.9964, 0.7513], ["O", 0.2575, 0.2111, 0.815], ["O", 0.1245, 0.2636, 0.6388], ["O", 0.6662, 0.8469, 0.8436], ["O", 0.0846, 0.3516, 0.4762], ["Er", 0.8518, 0.8199, 0.7982], ["O", 0.1111, 0.1366, 0.741], ["O", 0.1417, 0.0504, 0.4723], ["Er", 0.1149, 0.3522, 0.7713], ["O", 0.9388, 0.1266, 0.5788], ["Er", 0.81, 0.9272, 0.5974], ["Hf", 0.7387, 0.7272, 0.8953], ["O", 0.8429, 0.3178, 0.4962], ["O", 0.0316, 0.8734, 0.7508], ["O", 0.8406, 0.549, 0.8786], ["O", 0.4376, 0.6082, 0.6204], ["O", 0.3502, 0.8182, 0.4997], ["O", 0.8525, 0.9547, 0.4726], ["O", 0.227, 0.9492, 0.6667], ["O", 0.3864, 0.8646, 0.5895], ["Hf", 0.0596, 0.6099, 0.8812], ["O", 0.9374, 0.7939, 0.8697], ["O", 0.9292, 0.0336, 0.8212], ["O", 0.1428, 0.6624, 0.5049], ["O", 0.7657, 0.9034, 0.9405], ["O", 0.2174, 0.7123, 0.8598], ["O", 0.8433, 0.2008, 0.682], ["O", 0.9509, 0.4248, 0.5881], ["Er", 0.4539, 0.0333, 0.5482], ["O", 0.485, 0.0606, 0.6983], ["O", 0.6317, 0.6873, 0.7693], ["O", 0.9788, 0.8616, 0.5577], ["O", 0.184, 0.417, 0.9393], ["Er", 0.6596, 0.4039, 0.8858], ["O", 0.8902, 0.3045, 0.7728], ["Hf", 0.2274, 0.2821, 0.8835], ["Er", 0.9805, 0.6466, 0.5643], ["O", 0.1166, 0.4239, 0.8486], ["O", 0.4055, 0.5339, 0.7972], ["Er", 0.1261, 0.9625, 0.5989], ["Er", 0.1674, 0.0019, 0.8053], ["O", 0.6424, 0.5494, 0.4737], ["O", 0.5541, 0.36, 0.9729], ["O", 0.3623, 0.8862, 0.7916], ["Er", 0.5485, 0.9356, 0.7539], ["O", 0.0441, 0.8833, 0.9738], ["O", 0.1299, 0.1007, 0.8847], ["O", 0.2792, 0.6452, 0.7], ["O", 0.5242, 0.7699, 0.6932], ["Er", 0.4288, 0.7158, 0.84], ["Hf", 0.768, 0.1757, 0.8071], ["Er", 0.7702, 0.4973, 0.7582], ["O", 0.3534, 0.9408, 0.9748], ["Er", 0.7689, 0.2538, 0.5609], ["O", 0.6356, 0.084, 0.9742], ["Hf", 0.9383, 0.3669, 0.6553], ["Hf", 0.9446, 0.0341, 0.7138], ["O", 0.9456, 0.6216, 0.7729], ["O", 0.9391, 0.9197, 0.6574], ["O", 0.3335, 0.3344, 0.7401], ["O", 0.2582, 0.1099, 0.563], ["O", 0.8531, 0.5531, 0.6831], ["O", 0.0815, 0.6447, 0.9483]]}, "definitions": "The barrier for holes is the channel's valence edge less the insulator's, and that for electrons is the insulator's conduction edge less the channel's. By our own rule, the glass's valence edge passes over one filled level for every 20 anions, which in oxides usually puts it 0.2 to 0.7 eV under the highest, and with nitrogen can put it further. Its conduction edge passes over up to as many empty levels that are spread over fewer than ten atoms.", "run_times": ["r²SCAN and HSE06 on the channel's crystal in our DFT code (8 atoms): 9 s on 16 vCPUs (AMD EPYC).", "melt, quench and vibrations of the glass with PET-MAD, 6 runs (98 atoms): 1,581 to 2,340 s each on 4 vCPUs (AMD EPYC).", "r²SCAN relaxation of the glass in our DFT code, 6 runs (98 atoms): 238 to 460 s each on 16 vCPUs (AMD EPYC, Intel Xeon).", "levels of the glass in our DFT code, once with HSE06 and twice with dielectric-dependent PBE0, 6 runs (98 atoms): 352 to 919 s each on 16 vCPUs (AMD EPYC, Intel Xeon).", "melt and quench of the insulator on the channel with PET-MAD, 10 runs (227 atoms): 601 to 1,592 s each on 16 vCPUs (AMD EPYC, Intel Xeon).", "r²SCAN relaxation of the stack in our DFT code, 10 runs (227 atoms): 110 to 354 s each on 16 vCPUs (AMD EPYC, Intel Xeon)."]}